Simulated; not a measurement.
{"formula": "KBi", "space_group": "P2_1/c", "property": "refractive index and optical absorption", "method": {"name": "r²SCAN with spin–orbit coupling, by independent particles, with the shift that would give HSE06's gap without the coupling, and without excitons, local fields or phonons", "program": "dft", "known_error": "In our tests it missed 15 measured gaps of compounds of Tl, Pb or Bi by 0.4 eV on average, mostly too low, and eight refractive indices were 4% too high."}, "notes": ["Each transition is smeared by 0.1 eV, which limits how well an onset is placed.", "The remaining notes are on the crystal's structure and ground state.", "The ground state's band edges weren't searched for again with spin–orbit coupling, so its gap with that may be too wide. The ground state's two gaps alone don't show whether spin–orbit coupling has inverted the bands.", "Without spin–orbit coupling, the gap in r²SCAN+rVV10 of a compound of Pb, Bi or Po can be far wider than the real one, as it is in PbTe and Bi₂Te₃.", "With spin–orbit coupling a gap in r²SCAN+rVV10 is usually too narrow, unless the bands are inverted, so it needn't be nearer the real one than the gap without."], "values": {"refractive_index_at_long_wavelengths": 3.58, "electronic_permittivity": 12.8, "refractive_index_at_589_nm": 2.65, "refractive_index_at_589_nm_by_polarisation": {"along b": 2.13, "at 31° from a": 2.76, "at 54° from c": 3.07}, "birefringence_at_long_wavelengths": 0.927, "birefringence_at_589_nm": 0.946, "abbe_number": null, "onset_of_direct_absorption_at_1_per_μm_eV": 0.67, "onset_above_band_gap_eV": 0.05, "onset_of_direct_absorption_at_10_per_μm_eV": 0.94, "direct_absorption_at_589_nm_per_μm": 41, "efficiency_of_an_ideal_solar_cell_0.5_μm_thick_by_direct_absorption_percent": 19.5}, "structure": {"cell": {"a": 14.228, "b": 7.226, "c": 13.425, "beta": 113.77}, "sites": [["K", "4e", 0.1035, 0.2002, 0.4634], ["K", "4e", 0.1538, 0.5737, 0.6902], ["K", "4e", 0.3483, 0.6267, 0.0529], ["K", "4e", 0.3832, 0.133, 0.8566], ["Bi", "4e", 0.0808, 0.7044, 0.3894], ["Bi", "4e", 0.1102, 0.0669, 0.7286], ["Bi", "4e", 0.3862, 0.1154, 0.1277], ["Bi", "4e", 0.4244, 0.6463, 0.8175]], "relaxed_in": "r²SCAN+rVV10", "starting_structure": "a calculated one from the Materials Project"}, "ground_state": {"method": "r²SCAN+rVV10", "program": "dft", "energy_above_hull_meV_per_atom": 0, "magnetic_order": "none"}, "notes_on_the_results": {"notes": ["Every transition is moved up by 0.19 eV, which without the coupling would make the least direct gap 0.85 eV, as in HSE06. The coupling narrows r²SCAN's least direct gap by 0.18 eV, to 0.48 eV, which the shift makes 0.67 eV. It narrows r²SCAN's band gap by 0.20 eV, and the same change turns the 0.82 eV in HSE06 into 0.62 eV.", "The polarisations' onsets lie close together: their spread, from where one reaches 1 per μm to where all do, is 0.06 eV.", "Up to 8 eV, the mean ε₂, smoothed by 0.1 eV, has peaks of 11 at 1.5 eV and 7.8 at 4.5 eV.", "Light of 589 nm lies above the direct gap, so the index there is the real part of a complex one, which we haven't tested and which can change fast with the wavelength. The mean index doesn't rise from 656 nm to 486, where it is 2.95 and 2.10, so it has no Abbe number.", "Sunlight (AM1.5G) offers 61.6 mA/cm² above the band gap of 0.62 eV, of which a film 500 nm thick on a mirror, with no reflection at its front, absorbs 60.9. With only the radiative loss of a perfect absorber with that gap, a film's efficiency would be 19.5%.", "Without the coupling, by the same functional and shift, absorption would reach 1 per μm at 0.87 eV, which is 0.05 eV above its band gap of 0.82 eV; the spread between polarisations would be 0.19 eV; at 589 nm the absorption would be 37 per μm and the index 3.42; a film's efficiency would be 25.4%."]}, "run_times": {"this_property": ["r²SCAN single point, 2 runs (32 atoms): 7 s (12 k-points) and 11 s (32 k-points) on 16 vCPUs (AMD EPYC).", "r²SCAN single point with band energies, 3 runs (32 atoms, 24 k-points): from 20 s (bands at 30 k-points) to 93 s (bands at 32 k-points) on 16 vCPUs, summing to 2.4 min.", "HSE06 single point with band energies (32 atoms, 9 k-points, bands at 10 k-points): 78 s on 32 vCPUs (Intel Xeon).", "r²SCAN+SOC single point with band energies (32 atoms, 12 k-points, with a search for the band edges over many further k-points): 33 s on 16 vCPUs (AMD EPYC).", "r²SCAN+SOC ground state and band symmetries (32 atoms, 16 k-points): 12 min on 16 vCPUs (AMD EPYC).", "r²SCAN+SOC single point with independent-particle optics (32 atoms, 12 k-points, 96-point k-mesh for the optics, 804 bands): 9.2 min on 16 vCPUs (AMD EPYC).", "r²SCAN single point with independent-particle optics, 2 runs (32 atoms, 402 bands): 70 s (12 k-points, 96-point k-mesh for the optics) and 79 s (32 k-points, 16-point k-mesh for the optics, k·p interpolation between the k-points) on 16 vCPUs (AMD EPYC).", "Together these used 7.8 vCPU-hours."]}}